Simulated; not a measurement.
{"formula": "Ba(BF4)F", "space_group": "Pmn2_1", "property": "large polarons", "method": {"name": "r²SCAN, by Fröhlich's model and Feynman's solution of it, from the band masses, the Born charges and the vibrations at Γ", "program": "our DFT code", "known_error": "In our tests on six simple semiconductors and halides, the electrons' coupling lay within 20% of the value that follows from measurements in five (listed by Devreese, arXiv:cond-mat/0004497) and was half of it in CuCl (whose measured phonon we took from memory), and holes, edges of d or f bands and compounds of Pb, Bi or Po weren't tested."}, "notes": ["Masses are in electron masses, at the polar phonons' energy from each band edge, and α is the Fröhlich coupling. The model leaves out short-range forces, which can trap a carrier whatever its α.", "Here k is in the reciprocal vectors of the cell that is given.", "The remaining notes are on the crystal's structure and ground state.", "The gap of a halide in r²SCAN is typically 25 to 35% too narrow, by our tests."], "caution": "Some of these results are doubtful; see the notes after them.", "structure": {"cell": {"a": 4.984, "b": 8.501, "c": 4.483}, "sites": [["Ba", "2a", 0, 0.1609, 0], ["B", "2a", 0, 0.6393, 0.095], ["F", "2a", 0, 0.4857, -0.0013], ["F", "2a", 0, 0.6511, 0.4054], ["F", "2a", 0, 0.9826, 0.4974], ["F", "4b", 0.2286, 0.7204, 0.9887]], "relaxed_in": "r²SCAN", "starting_structure": "a calculated one, made by putting other elements into a structure from the Materials Project or the Crystallography Open Database and relaxing it with the learned potential PET-OMat"}, "values": {"electron_frohlich_coupling": null, "electron_polaron_binding_meV": null, "electron_polaron_mass_m_e": null, "hole_frohlich_coupling": null, "hole_polaron_binding_meV": null, "hole_polaron_mass_m_e": null, "mean_longitudinal_polar_phonon_meV": null}, "ground_state": {"method": "r²SCAN", "program": "our DFT code", "energy_above_hull_meV_per_atom": 0, "magnetic_order": "none"}, "notes_on_the_results": {"notes": ["A vibration at Γ is too near zero to tell whether the crystal would distort. It lies at 13i cm⁻¹, and its kinetic energy is 91% F.", "ε∞ is 2.14. What follows is for the undistorted crystal, and leaves out any vibration that stays imaginary with the long wave's own field. By the others, 1/ε∞ − 1/ε₀, as a mean over directions, is 0.321. The longitudinal polar modes that screen most lie between 23 and 142 meV. One mean stands for them only roughly. Of all this, only ε∞ counts as a value.", "Electrons, at Γ: the conductivity mass is 0.60, and α uses ⟨√m⟩² = 0.60. Summed over the polar modes, α is 4.81, and with a mean phonon of 41 meV the length √(ħ/2mω) is 12.5 Å. The polaron is bound by 211 meV, and its mass is 2.1. None of these numbers for the electrons counts as a value, since the crystal may distort.", "Holes, at the zone-boundary point k = (0.5, 0, 0.5): the conductivity mass is 20, and α uses ⟨√m⟩² = 24, over 2 bands. Summed over the polar modes, α is 30.77, and with a mean phonon of 41 meV the length √(ħ/2mω) is 2.0 Å. The polaron is bound by 4210 meV, and its mass is 1300000. With the band's anisotropy, the coupling is taken to add to the polaron's mass as α = 42.76 would in a round band. The bands' mixing, which is left out, would make the polaron heavier. By direction and band, the masses run from about 7.0 to 170 or more, so one mass stands for them only roughly. The polaron's binding and mass are unsure, since so strongly coupled a carrier may well trap itself and hop, which a large polaron's model doesn't describe. Another valley at the zone-boundary point k = (0, 0.5, 0), 0.06 eV further from the gap, is left out. None of these numbers for the holes counts as a value, since the crystal may distort.", "The remaining notes are on the crystal's structure and ground state.", "An estimate puts this formula's other structure higher. It rests on a stored DFT result in VASP's r²SCAN, shifted by a fit to the scale of our DFT code's r²SCAN. Only the shift depends on a structure that a learned potential relaxed."]}, "run_times": {"this_property": ["Our DFT code, r²SCAN DFPT Γ-point phonons, permittivity and Born charges with their ground state (14 atoms, 48 k-points, further k-points of its own for the field's response): 29 s on 16 vCPUs (AMD EPYC).", "Our DFT code, r²SCAN single point with band energies, 5 runs (14 atoms, 48 k-points): from 10 s (bands at 5 k-points) to 23 s (bands at 56 k-points) on 4 vCPUs, summing to 77 s.", "Together these used 13 vCPU-minutes."]}}